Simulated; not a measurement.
{"material": "amorphous SiO₂/largely crystalline HfO₂ with an oxide layer of 50% Hg and 50% Ta", "family": "dipole layers between amorphous silica and largely crystalline hafnia", "design": {"dopant": "Hg", "codopant": "Ta", "share": 50}, "added_cations_1e14_per_cm2": {"Hg": 3.63, "Ta": 3.63}, "method": "Learned potentials made this structure. NEP89 quenched the two films, and PET-MAD relaxed them, and then, with every mass set to 25 u, melted the middle of the stack at 5000 K, held it at 3200 K for 4.5 ps, cooled it to 1400 K in 9 ps and then to 100 K, and relaxed it. r²SCAN at 500 eV (PAW, Γ point, dipole correction) then relaxed it for up to 12 steps, towards 0.12 eV/Å. Atoms tagged 0 stayed where the potentials put them, and those tagged 2 moved as one body. The undoped stacks' and crystalline oxides' values were calculated beforehand in the DFT code, with the same PAW files. A threshold shift is the vacuum step of a blank, which is the same stack with a layer of HfO₂, less this stack's.", "check_against_measurements": "This method missed its check: for six elements, differences between mean shifts were 0.32 V off, where 0.25 was allowed and predicting no change gives 0.44. That supports a large change's direction, and not its size. The other quantities are unchecked. No measured shift was compared for Hg.", "limits": "There is no silicon channel, gate metal or fixed charge, and the layer was put at the interface by hand. The potentials have no explicit long-range electrostatics. PET-MAD's energies favour large dipoles more than r²SCAN's do, so it probably exaggerates differences between layers. The slab's free faces can set its gap. The melt's height is fixed by an assumed volume for each oxide, which the added thickness mostly repeats.", "note": "This is one small glass. Its step scatters from glass to glass by 0.6 to 1.2 V, depending on the layer, so only the mean of many is a prediction. A state's shares are as the DFT code divides it among the atoms, and another division would give other shares.", "zero_of_the_shifts": "The blank only adds HfO₂ to HfO₂, which should shift nothing, yet its vacuum step lies 0.26 ± 0.05 V from that of the stack with no layer, for an unknown cause. So the zero of these shifts is unsure by about that much, and those from the blank were mostly more negative than the measured ones.", "r2SCAN": {"vacuum_step_hafnia_less_silica_eV": 0.396, "slab_gap_eV": 1.079, "highest_filled_state_shares": {"O": 0.94, "Si": 0.0, "Hf": 0.05, "Ta": 0.0, "Hg": 0.0}, "lowest_empty_state_shares": {"O": 0.43, "Si": 0.01, "Hf": 0.02, "Ta": 0.02, "Hg": 0.51}, "threshold_shift_V": -1.981, "largest_force_left_eV_per_angstrom": 1.128, "dopants": {"Hg": {"effective_coordination_number": 2.92, "oxygen_bond_angstrom": 2.131, "share_of_its_oxygens_on_Si": 0.08, "share_of_its_oxygens_on_Hf": 0.69}, "Ta": {"effective_coordination_number": 4.79, "oxygen_bond_angstrom": 1.92, "share_of_its_oxygens_on_Si": 0.33, "share_of_its_oxygens_on_Hf": 0.5}}, "Si_O_Si_bridges": 44, "oxygens_on_one_Si": 8, "O_O_bonds": 0}, "structure_from_the_learned_potentials": {"cell_angstrom": [10.5, 10.5, 29.0], "elements": "O O Si O O O O Si O O O Si O O O Si O Si Si O O O O O O O Si O Si Si O O O Si O O Si O Si O Si O O O O Si O O Si O Si O O O O Si O O Si O O Si Si O O Si Si O Si Si O O O Hf O Hf O Hf Hf Hf Hf Hf O O O O O Hf O O O O O O O Hf O Hf O Hf O Hf O O Hf O Hf O Hf O O O Hf O O O O Hf O O O O O Hf O Hf Hf O O O Hf O Hf O O O O Hf O Hf O O O O Ta Hg Ta Hg O Ta O O O O Hg O O O O O O O O Ta O Hg", "tags": "0111011001111001111101001101100101010000011001100000110001111011000011011112221212222212111212112221222111221211112221221212112112111111222221211111111111111111111111", "positions_angstrom": [[8.967, 6.445, 8.086], [9.16, 2.622, 14.696], [1.375, 3.374, 11.82], [5.018, 6.752, 9.62], [9.405, 0.626, 7.972], [10.18, 7.06, 11.662], [9.262, 4.959, 10.271], [9.169, 3.607, 6.217], [5.308, 5.463, 5.258], [5.235, 3.212, 13.466], [7.494, 9.476, 12.221], [6.955, 8.064, 11.634], [2.912, 6.904, 11.275], [7.286, 8.563, 7.849], [1.901, 3.538, 7.499], [9.572, 1.68, 13.453], [8.44, 0.351, 10.24], [2.009, 4.296, 8.917], [9.704, 10.393, 9.366], [2.735, 9.454, 9.538], [4.008, 9.13, 7.338], [3.571, 4.741, 9.065], [6.119, 5.39, 7.691], [0.86, 5.498, 8.759], [5.967, 0.702, 11.134], [8.214, 1.542, 12.516], [3.455, 10.267, 8.334], [8.892, 5.147, 13.041], [2.002, 10.295, 10.722], [6.698, 5.622, 6.139], [3.082, 10.198, 5.176], [0.588, 0.333, 10.105], [2.336, 0.606, 7.51], [7.511, 0.452, 11.543], [7.866, 4.524, 5.792], [9.735, 0.137, 14.055], [9.377, 0.523, 6.345], [7.292, 7.122, 5.783], [1.704, 3.716, 5.896], [3.676, 7.601, 5.043], [1.979, 0.696, 5.915], [0.369, 9.184, 16.329], [5.317, 8.016, 11.668], [3.804, 6.419, 7.223], [4.608, 0.813, 8.857], [4.469, 3.71, 12.176], [4.752, 2.896, 10.767], [8.884, 2.026, 5.892], [8.414, 7.812, 8.76], [9.402, 3.874, 7.802], [4.685, 5.792, 8.414], [0.396, 0.261, 5.767], [1.568, 3.324, 10.171], [2.843, 3.48, 12.482], [2.661, 4.949, 5.333], [9.754, 5.168, 8.707], [0.123, 4.007, 5.534], [0.748, 4.859, 12.064], [8.108, 6.306, 13.914], [4.815, 5.282, 11.856], [7.647, 7.66, 10.21], [7.172, 8.71, 6.216], [9.777, 5.475, 11.732], [3.164, 0.879, 11.098], [8.358, 9.813, 5.846], [4.127, 9.036, 5.722], [3.829, 6.07, 5.64], [2.122, 2.226, 5.339], [4.513, 6.701, 11.157], [4.632, 1.319, 10.452], [5.762, 9.239, 5.55], [9.688, 8.791, 9.052], [7.497, 1.776, 20.155], [9.325, 0.712, 19.816], [1.882, 9.83, 18.347], [3.941, 9.465, 22.422], [0.439, 5.583, 23.902], [2.188, 1.628, 23.526], [4.05, 7.981, 17.789], [7.436, 4.221, 22.432], [5.73, 5.918, 19.881], [2.189, 6.88, 23.53], [9.179, 5.631, 21.951], [7.441, 8.028, 23.957], [9.177, 0.38, 21.939], [0.439, 8.026, 23.953], [3.925, 9.796, 20.32], [0.438, 4.217, 22.428], [7.331, 9.693, 20.249], [2.853, 1.606, 17.797], [9.219, 9.713, 18.499], [5.692, 8.35, 22.142], [6.041, 6.962, 17.806], [2.188, 5.63, 21.947], [2.423, 4.454, 18.309], [0.397, 8.437, 18.674], [7.436, 2.776, 23.955], [7.438, 9.466, 22.423], [9.185, 3.104, 22.139], [9.299, 5.749, 19.755], [9.188, 8.35, 22.138], [0.438, 9.466, 22.424], [7.433, 0.334, 23.897], [2.07, 7.232, 18.115], [5.814, 5.333, 16.491], [0.368, 1.769, 16.606], [9.184, 1.63, 23.525], [5.687, 3.104, 22.141], [3.965, 3.187, 18.534], [5.69, 5.632, 21.949], [5.796, 1.955, 18.321], [5.653, 9.456, 18.29], [2.233, 0.653, 19.826], [7.121, 5.832, 15.062], [3.94, 0.331, 23.896], [2.19, 3.101, 22.136], [0.439, 2.774, 23.948], [7.55, 8.476, 18.546], [5.686, 0.381, 21.937], [3.939, 8.025, 23.953], [7.454, 4.414, 20.282], [2.189, 8.351, 22.138], [3.996, 4.496, 20.314], [5.69, 6.88, 23.535], [7.452, 6.994, 20.004], [1.872, 0.366, 16.528], [5.686, 1.626, 23.526], [5.788, 4.488, 18.411], [4.054, 6.987, 19.656], [0.43, 0.333, 23.895], [5.586, 0.422, 19.802], [9.034, 4.318, 18.292], [2.168, 5.769, 19.775], [0.461, 6.999, 20.077], [0.455, 4.577, 20.342], [0.423, 9.678, 20.367], [7.435, 5.584, 23.913], [9.187, 6.881, 23.534], [3.935, 2.773, 23.955], [3.939, 4.217, 22.429], [2.186, 0.378, 21.943], [7.907, 9.196, 16.276], [3.938, 5.583, 23.904], [3.544, 9.416, 16.433], [7.392, 3.078, 18.739], [2.076, 5.593, 16.194], [9.381, 9.146, 15.246], [5.233, 0.033, 15.824], [9.186, 7.446, 14.435], [9.642, 3.17, 16.6], [2.439, 0.885, 14.694], [1.672, 7.187, 13.984], [9.236, 7.198, 18.206], [1.622, 9.363, 11.99], [6.643, 2.084, 15.152], [7.276, 6.978, 12.731], [0.336, 2.282, 12.515], [4.468, 3.803, 16.398], [8.768, 1.887, 18.046], [7.466, 3.565, 16.589], [4.071, 6.475, 16.343], [0.254, 4.554, 16.106], [0.525, 1.683, 19.811], [1.445, 7.501, 12.283], [3.928, 1.82, 20.072], [3.516, 2.548, 15.039]]}, "structure_after_r2SCAN": {"cell_angstrom": [10.5, 10.5, 29.0], "elements": "O O Si O O O O Si O O O Si O O O Si O Si Si O O O O O O O Si O Si Si O O O Si O O Si O Si O Si O O O O Si O O Si O Si O O O O Si O O Si O O Si Si O O Si Si O Si Si O O O Hf O Hf O Hf Hf Hf Hf Hf O O O O O Hf O O O O O O O Hf O Hf O Hf O Hf O O Hf O Hf O Hf O O O Hf O O O O Hf O O O O O Hf O Hf Hf O O O Hf O Hf O O O O Hf O Hf O O O O Ta Hg Ta Hg O Ta O O O O Hg O O O O O O O O Ta O Hg", "tags": "0111011001111001111101001101100101010000011001100000110001111011000011011112221212222212111212112221222111221211112221221212112112111111222221211111111111111111111111", "positions_angstrom": [[8.967, 6.445, 8.086], [9.524, 2.67, 14.492], [1.532, 3.384, 11.751], [5.051, 6.777, 9.593], [9.405, 0.626, 7.972], [10.311, 7.063, 11.615], [9.304, 4.96, 10.283], [9.169, 3.607, 6.217], [5.308, 5.463, 5.258], [5.496, 3.036, 13.144], [7.527, 9.55, 12.23], [7.027, 8.127, 11.646], [3.013, 6.883, 11.296], [7.286, 8.563, 7.849], [1.901, 3.538, 7.499], [9.784, 1.68, 13.276], [8.457, 0.318, 10.203], [2.024, 4.318, 8.893], [9.733, 10.374, 9.346], [2.764, 9.468, 9.557], [4.008, 9.13, 7.338], [3.575, 4.771, 9.07], [6.119, 5.39, 7.691], [0.86, 5.498, 8.759], [6.017, 0.771, 11.117], [8.35, 1.594, 12.436], [3.455, 10.267, 8.334], [9.013, 5.224, 13.041], [2.04, 10.344, 10.724], [6.698, 5.622, 6.139], [3.082, 10.198, 5.176], [0.612, 0.314, 10.088], [2.336, 0.606, 7.51], [7.564, 0.505, 11.515], [7.866, 4.524, 5.792], [9.98, 0.132, 13.816], [9.377, 0.523, 6.345], [7.292, 7.122, 5.783], [1.704, 3.716, 5.896], [3.676, 7.601, 5.043], [1.979, 0.696, 5.915], [0.736, 9.357, 16.157], [5.395, 8.038, 11.671], [3.804, 6.419, 7.223], [4.608, 0.813, 8.857], [4.615, 3.736, 12.018], [4.81, 2.945, 10.601], [8.884, 2.026, 5.892], [8.414, 7.812, 8.76], [9.402, 3.874, 7.802], [4.685, 5.792, 8.414], [0.396, 0.261, 5.767], [1.653, 3.315, 10.119], [3.014, 3.568, 12.389], [2.661, 4.949, 5.333], [9.754, 5.168, 8.707], [0.123, 4.007, 5.534], [0.844, 4.83, 12.038], [8.297, 6.429, 13.898], [4.998, 5.308, 11.826], [7.689, 7.684, 10.224], [7.172, 8.71, 6.216], [9.894, 5.485, 11.712], [3.206, 0.94, 11.072], [8.358, 9.813, 5.846], [4.127, 9.036, 5.722], [3.829, 6.07, 5.64], [2.122, 2.226, 5.339], [4.612, 6.727, 11.144], [4.677, 1.35, 10.414], [5.762, 9.239, 5.55], [9.712, 8.777, 9.012], [7.798, 1.985, 19.891], [9.746, 0.93, 19.628], [2.469, 9.863, 18.116], [4.343, 9.659, 22.194], [0.842, 5.777, 23.674], [2.59, 1.822, 23.298], [4.206, 8.438, 17.785], [7.839, 4.415, 22.204], [6.066, 6.141, 19.673], [2.592, 7.074, 23.302], [9.581, 5.825, 21.722], [7.843, 8.222, 23.729], [9.579, 0.574, 21.711], [0.841, 8.22, 23.725], [4.355, 9.957, 20.03], [0.841, 4.411, 22.2], [7.736, 9.894, 20.067], [3.19, 1.808, 17.611], [9.596, 9.938, 18.298], [6.094, 8.544, 21.913], [6.303, 7.323, 17.702], [2.59, 5.824, 21.719], [2.81, 4.672, 18.068], [0.742, 8.634, 18.473], [7.838, 2.97, 23.727], [7.84, 9.66, 22.194], [9.588, 3.298, 21.91], [9.658, 5.92, 19.516], [9.59, 8.544, 21.91], [0.84, 9.66, 22.196], [7.835, 0.528, 23.668], [2.358, 7.387, 17.923], [5.842, 5.856, 16.378], [0.701, 1.791, 16.4], [9.587, 1.824, 23.296], [6.089, 3.298, 21.913], [4.313, 3.421, 18.35], [6.092, 5.826, 21.721], [6.155, 2.152, 17.961], [6.124, 9.817, 18.103], [2.639, 0.823, 19.615], [7.307, 5.904, 15.031], [4.342, 0.525, 23.667], [2.592, 3.295, 21.908], [0.841, 2.968, 23.72], [7.926, 8.688, 18.42], [6.088, 0.575, 21.709], [4.341, 8.219, 23.725], [7.834, 4.603, 20.009], [2.591, 8.545, 21.91], [4.404, 4.694, 20.065], [6.092, 7.074, 23.307], [7.83, 7.172, 19.795], [2.302, 0.523, 16.311], [6.089, 1.82, 23.297], [6.13, 4.739, 18.112], [4.368, 7.202, 19.468], [0.833, 0.527, 23.667], [6.004, 0.69, 19.647], [9.292, 4.547, 17.922], [2.484, 5.948, 19.58], [0.78, 7.204, 19.865], [0.806, 4.764, 20.059], [0.868, 9.901, 20.103], [7.838, 5.778, 23.684], [9.59, 7.075, 23.306], [4.338, 2.967, 23.727], [4.341, 4.411, 22.201], [2.588, 0.572, 21.714], [8.173, 9.588, 16.078], [4.341, 5.777, 23.676], [4.154, 9.892, 16.213], [7.776, 3.299, 18.484], [2.252, 5.93, 16.056], [9.691, 9.29, 15.142], [5.992, 0.62, 16.337], [9.37, 7.553, 14.417], [10.016, 3.214, 16.346], [2.654, 1.205, 14.48], [1.767, 7.271, 13.966], [9.592, 7.418, 17.955], [1.711, 9.415, 12.004], [6.786, 3.034, 14.691], [7.4, 7.069, 12.751], [0.539, 2.216, 12.329], [4.729, 4.161, 16.083], [9.225, 2.115, 17.934], [7.872, 3.427, 16.285], [4.233, 6.993, 16.204], [0.652, 4.562, 15.829], [0.961, 1.868, 19.562], [1.551, 7.552, 12.26], [4.343, 2.027, 19.853], [3.525, 2.903, 15.035]]}, "run_times": ["melt and quench of 2 cells with the learned potential PET-MAD, 64 runs (166 atoms): 2,967 to 5,848 s each on 4 vCPUs (AMD EPYC, Intel Xeon).", "r²SCAN relaxation, 120 runs (166 atoms): 178 to 1,209 s each on 16 vCPUs (AMD EPYC, Intel Xeon).", "HSE06 single point, 3 runs (166 atoms): 631 to 930 s each on 16 vCPUs (AMD EPYC, Intel Xeon)."]}